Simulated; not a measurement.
{"formula": "Ce4Ga2O4S5", "space_group": "P1", "property": "magnetic ground state among collinear orders", "method": {"name": "r²SCAN", "program": "dft", "known_error": "On compounds of Ce, Yb and the actinides in our tests, it told rightly whether a magnet has a net moment or is an antiferromagnet in 29 of 41, and gave moments to 30 of 43 that have no magnetic order. Its competing phases and elements may have used any of our builds. Put on one zero, their energies agreed within 0.13 meV per atom in nine of ten, but about one magnetic run in fifty ended in another state."}, "notes": ["The moments are spins alone, and a site's is that within a sphere whose radius is about 0.4 of its atom's shortest bond.", "A label such as Ce1 counts that element's sites, in the structure's order.", "The polarisation is averaged over about 0.1 eV.", "r²SCAN leaves the 4f electron of trivalent Ce at the Fermi level, which can make an insulator a metal. A partly filled 4f shell has several states in r²SCAN, and a calculation can end in one that is up to 0.1 eV per atom above the lowest.", "r²SCAN can give a metal moments that are too large, or that the real one lacks, and can choose the wrong order.", "The moment on Ce is the spin alone, without the orbital moment, which opposes the spin and is usually larger."], "caution": "Some of these results are doubtful; see the notes after them.", "values": {"magnetic_order": "ferromagnetic", "kind_of_order_is_decided_in_this_method": false, "net_moment_μB_per_formula_unit": 2.0, "magnetisation_T": 0.083, "site_moments_μB": {"Ce1": 0.5, "Ce2": 0.6, "Ce3": 0.58, "Ce4": 0.53, "Ga1": -0.04, "O1": -0.03, "O2": -0.04, "O3": -0.03, "O4": -0.03, "S2": -0.05, "S5": -0.06}, "spin_polarisation_at_fermi_level_percent": 100, "whole_band_gap_of_the_insulating_spin_eV": 0.99, "list_of_orders": [{"order": "parallel spins", "energy_meV_per_magnetic_atom": 0}, {"order": "spins opposed in none of the Ce2–Ce4 pairs at 3.75 Å, all of the Ce1–Ce3 pairs at 3.75 Å, none of the Ce2–Ce3 pairs at 3.78 Å, none of the Ce3–Ce4 pairs at 5.50 Å and none of the Ce2–Ce3 pairs at 6.60 Å", "energy_meV_per_magnetic_atom": 1.8}, {"order": "spins opposed in none of the Ce2–Ce4 pairs at 3.75 Å, none of the Ce1–Ce3 pairs at 3.75 Å, none of the Ce2–Ce3 pairs at 3.78 Å, none of the Ce3–Ce4 pairs at 5.50 Å and all of the Ce2–Ce3 pairs at 6.60 Å", "energy_meV_per_magnetic_atom": 2.3}]}, "structure": {"cell": {"a": 3.897, "b": 7.871, "c": 9.594, "alpha": 101.66, "beta": 101.71, "gamma": 90.27}, "sites": [["Ce", "1a", 0, 0, 0], ["Ce", "1a", 0.0035, 0.4969, 0.0076], ["Ce", "1a", 0.3655, 0.6772, 0.7259], ["Ce", "1a", 0.3683, 0.1862, 0.7269], ["Ga", "1a", 0.0199, 0.2522, 0.366], ["Ga", "1a", 0.6859, 0.7333, 0.365], ["O", "1a", 0.433, 0.9611, 0.8609], ["O", "1a", 0.439, 0.4652, 0.8702], ["O", "1a", 0.9339, 0.7133, 0.8647], ["O", "1a", 0.9367, 0.2133, 0.8652], ["S", "1a", 0.1787, 0.5707, 0.3626], ["S", "1a", 0.5764, 0.2705, 0.1446], ["S", "1a", 0.5711, 0.7973, 0.1448], ["S", "1a", 0.7909, 0.9064, 0.5844], ["S", "1a", 0.7961, 0.3863, 0.5872]], "relaxed_in": "r²SCAN", "starting_structure": "a calculated one from the Materials Project"}, "ground_state": {"method": "r²SCAN", "program": "dft", "energy_above_hull_meV_per_atom": 43}, "notes_on_the_results": {"notes": ["By their coarse meshes of k-points, the list's energies can be several meV off.", "The magnetic order is undecided, since the lowest states are too close to rank with confidence. One of them has opposed spins and no net moment, and the values are for another. The pairs that S bridges at over 140° are Ce–S–Ce at 6.60 Å (176°).", "This is the lowest state found from 36 collinear starts. The list's distances and energies, per Ce, are from rougher runs with fewer k-points, on the structure relaxed from parallel spins. With the two compared states relaxed and with the full k-points, the best other state of short period (spins opposed in none of the Ce2–Ce4 pairs at 3.75 Å, none of Ce1–Ce3 at 3.75 Å, none of Ce2–Ce3 at 3.78 Å, none of Ce3–Ce4 at 5.50 Å and all of Ce2–Ce3 at 6.60 Å) lies 2.5 meV per Ce higher. An order that turns over less often, as with two layers up and two down, or unevenly, as with one spin in four, lies closer to parallel spins, at +1.7 meV per Ce with the full k-points, but isn't counted as the best other state. At least one more order whose period is longer than the shortest in its direction lies closer too, and isn't counted either. The list leaves out further states, from +2.4 up.", "It is a half-metal, with its gap in the minority spin."]}}